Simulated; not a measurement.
{"formula": "BiScS3", "space_group": "R3c", "property": "Bader charges", "method": {"name": "r²SCAN, with Bader's analysis of the density", "program": "our DFT code", "known_error": "In our tests on over 100 crystals, our DFT code's and VASP's mean charges of an element differed by 0.01 e in the median, and by about 0.3 e at most, in perchlorates, where our DFT code's match a calculation with all the electrons."}, "notes": ["A Bader charge is not an oxidation state: in a salt it's usually smaller, and in an alloy it also counts how the atoms share the space.", "Our own script averages the atoms' charges, and gives any maximum of the density on a bond between two like atoms of a non-metal or metalloid to those atoms.", "The values leave out spin–orbit coupling.", "The remaining notes are on the crystal's structure and ground state.", "Without spin–orbit coupling, the gap in r²SCAN of a compound of Pb, Bi or Po can be far wider than the real one, as it is in PbTe and Bi₂Te₃.", "With spin–orbit coupling a gap in r²SCAN is usually too narrow, so it needn't be nearer the real one than the gap without."], "values": {"mean_charges_e": {"Bi": 1.43, "Sc": 1.89, "S": -1.11}, "mean_basin_volumes_Å3": {"Bi": 22.9, "Sc": 10.3, "S": 29.0}}, "structure": {"cell": {"a": 6.83, "c": 17.834}, "sites": [["Bi", "6a", 0, 0, 0], ["Sc", "6a", 0, 0, 0.1996], ["S", "18b", 0.0614, 0.3481, 0.2727]], "relaxed_in": "r²SCAN", "starting_structure": "a calculated one, made by putting other elements into a structure from the Materials Project or the Crystallography Open Database and relaxing it with the learned potential PET-OMat"}, "ground_state": {"method": "r²SCAN", "program": "our DFT code", "energy_above_hull_meV_per_atom": 38, "magnetic_order": "none"}, "run_times": {"this_property": ["Our DFT code, r²SCAN single point with Bader charges (10 atoms, 196 k-points): 17 s on 4 vCPUs (AMD EPYC)."]}}